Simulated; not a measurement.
{"formula": "Ta2RhPd", "space_group": "I4/mmm", "property": "orbital make-up of the electronic states", "method": {"name": "r²SCAN, with Löwdin's projections of the states", "program": "our DFT code", "known_error": "In our tests on 61 crystals, our DFT code and VASP agreed within 0.05 eV on a centre and 1 point on a share nine times in ten, but another choice of orbitals often changes a share by 10 to 60% of itself, and typically moves a centre by 0.1 eV, or by 0.3 for an early metal's d and 0.7 for a metal's p."}, "notes": ["Our DFT code projects the states on free atoms' orbitals, made orthogonal by Löwdin's method, and our own script averages over energy, so counts and shares are approximate.", "A shell's centre is the mean energy of the middle 80% of its filled states, over all its element's atoms, and its marks are the means around their 10% and 90% points. Its count includes its share of the bonds, so a formally empty shell has one too.", "Energies are from the Fermi level, and states are counted down to −12 eV, or −17 for Ta 5d. A shell may have gaps between its marks, so its centre is a mean and needn't be a level. Weight in a distant band can pull a mark far out, and the centre too.", "Densities of states are of both spins, and are converged to about 5%, except beside narrow peaks and in dips. Those at the Fermi level are averaged over about 0.1 eV, so beside a steep edge they take in its tail.", "The rest of the states lies in shells that aren't named, such as most elements' outer s, or in no orbital, as between the atoms. Most metals' empty p shells aren't projected on, so their neighbours' counts and shares take in part of that weight.", "These states are calculated without spin–orbit coupling, which would split Ta 5d."], "structure": {"cell": {"a": 3.992, "c": 7.93}, "sites": [["Ta", "4d", 0, 0.5, 0.25], ["Rh", "2a", 0, 0, 0], ["Pd", "2b", 0, 0, 0.5]], "relaxed_in": "r²SCAN", "starting_structure": "a calculated one from the Alexandria database"}, "values": {"filled_shells": {"Ta 5d": {"electrons_per_atom": 3.9, "centre_eV": -2.53, "lower_mark_eV": -5.3, "upper_mark_eV": -0.4}, "Rh 4d": {"electrons_per_atom": 8.2, "centre_eV": -3.12, "lower_mark_eV": -5.1, "upper_mark_eV": -1.4}, "Pd 4d": {"electrons_per_atom": 9.1, "centre_eV": -4.12, "lower_mark_eV": -5.5, "upper_mark_eV": -2.0}}, "states_at_the_fermi_level_per_eV_per_atom": 0.72, "mean_states_per_eV_per_atom_in_ranges_from_the_fermi_level": {"−1.5 to 0 eV": 0.84, "−0.3 to 0 eV": 0.7, "0 to 0.3 eV": 0.7, "0 to 1.5 eV": 0.68}, "shares_at_the_fermi_level_percent": {"Ta 5d": 63, "Rh 4d": 17, "Pd 4d": 7, "the rest": 13}, "states_at_the_fermi_level_per_eV_per_atom_of_its_element": {"Ta 5d": 0.9, "Rh 4d": 0.5, "Pd 4d": 0.21}}, "ground_state": {"method": "r²SCAN", "program": "our DFT code", "energy_above_hull_meV_per_atom": 70, "magnetic_order": "none"}, "notes_on_the_results": {"notes": ["Within 1.5 eV of the Fermi level the density of states, per eV and atom and averaged over about 0.1 eV, is highest (1.12) at −1.15 eV. Within 1.5 eV of the Fermi level it is lowest (0.52) at +0.85 eV."]}, "run_times": {"this_property": ["Our DFT code, r²SCAN single point with density of states (4 atoms, 10×10×10 k-mesh, 18×18×18 k-mesh for the density of states): 25 s on 4 vCPUs (AMD EPYC)."]}}